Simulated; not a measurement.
{"formula": "Zn2Sn3O8", "space_group": "C2/m", "property": "spin–orbit splittings at the band edges", "method": {"name": "r²SCAN with spin–orbit coupling", "program": "dft", "known_error": "In our tests on 11 semiconductors with no atom heavier than tellurium, r²SCAN's split-off energies were typically 5% under the measured ones (in Carrier and Wei, arXiv:cond-mat/0403409), while its gaps are usually too narrow, and its spin splittings have had only one test against measurement (Sakano et al., arXiv:1205.3005)."}, "notes": ["The bands, and so the gap, were made self-consistent with spin–orbit coupling, with no atom moved.", "The crystal has an inversion, which with time reversal keeps every level twofold, so no band's spins are split.", "Coordinates of k are in the reciprocal axes of the conventional cell.", "The remaining notes are on the crystal's structure and ground state.", "The gap of an oxide of Zn, Cd, In or tetravalent Sn in r²SCAN is often half the real one."], "structure": {"cell": {"a": 10.149, "b": 6.315, "c": 5.4, "beta": 111.95}, "sites": [["Zn", "4i", 0.3298, 0, 0.8698], ["Sn", "2a", 0, 0, 0], ["Sn", "4h", 0, 0.262, 0.5], ["O", "4i", 0.115, 0, 0.7416], ["O", "4i", 0.3823, 0, 0.2626], ["O", "8j", 0.1106, 0.2366, 0.2538]], "relaxed_in": "r²SCAN", "starting_structure": "a calculated one from the Alexandria database"}, "values": {"r²SCAN_gap_without_the_coupling_eV": 1.98, "r²SCAN_gap_with_the_coupling_eV": 1.98, "valence_top_at": "zone-boundary point k = (0, 0, 0.5)", "conduction_bottom_at": "Γ", "valence_spin_splitting_meV": 0, "valence_spin_splitting_coefficient_α_eV_Å": 0, "conduction_spin_splitting_meV": 0, "conduction_spin_splitting_coefficient_α_eV_Å": 0}, "ground_state": {"method": "r²SCAN", "program": "dft", "energy_above_hull_meV_per_atom": 84, "magnetic_order": "none"}, "notes_on_the_results": {"notes": ["Without the coupling, the valence edge at the zone-boundary point k = (0, 0, 0.5) has three levels within 209 meV. With it, the second pair of levels there lies 186 meV lower than the first, and the third 209 meV lower. The closest fit to one threefold level has a split-off energy of 4.2 meV. That doesn't count as a value, since unrelated levels can fit so small an energy by chance.", "Without the coupling, the conduction edge isn't a threefold level that lies clear of the other bands, so it gets no split-off energy."]}, "run_times": {"this_property": ["r²SCAN+SOC single point with band energies (13 atoms, 60 k-points, with a search for the band edges over many further k-points): 10 s on 16 vCPUs (AMD EPYC)."]}}